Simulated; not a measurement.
{"formula": "Ni2AlO4", "space_group": "Imma", "property": "lattice thermal conductivity", "of": {"temperature_K": 300}, "method": {"name": "harmonic phonons by finite displacements in r²SCAN+U", "program": "Our DFT code for the forces and phonopy 4.13 for the interpolation, with our own scripts for the force constants and sums", "known_error": "In our tests of r²SCAN, 11 of 136 crystals with a measured structure had an imaginary mode, and in 7 crystals whose lowest mode was at 20i to 73i cm⁻¹, VASP's lay within 9 cm⁻¹ of it."}, "notes": ["The electrons are smeared by 0.15 eV, which weakens any anomaly that comes from the Fermi surface.", "r²SCAN can invent an imaginary mode in a magnetic metal: in our test it gave a stable ferromagnet (hcp Co) a large one, in two programs.", "The k-points can move a metal's low modes far: in our tests a denser mesh raised one by half in one metal, and made a large imaginary one real in another.", "Wavevectors q are in the reciprocal axes of the conventional cell.", "The remaining notes are on the crystal's structure and ground state.", "r²SCAN+U can choose the wrong magnetic order, or give one to a crystal that really has none."], "caution": "Some of these results are doubtful; see the notes after them.", "values": {"conductivity_W_per_m_K": null}, "structure": {"cell": {"a": 6.086, "b": 5.737, "c": 7.641}, "sites": [["Ni", "4c", 0.25, 0.25, 0.25], ["Ni", "4e", 0, 0.25, 0.6018], ["Al", "4a", 0, 0, 0], ["O", "8h", 0, 0.022, 0.247], ["O", "8i", 0.2059, 0.25, 0.002]], "relaxed_in": "r²SCAN+U (U = 2.4 eV on Ni)", "starting_structure": "a calculated one from the Materials Project"}, "ground_state": {"method": "r²SCAN+U", "program": "our DFT code", "energy_above_hull_meV_per_atom": 55, "magnetic_order": "ferrimagnetic"}, "notes_on_the_results": {"notes": ["No conductivity was calculated, since the Boltzmann equation needs every phonon to be real.", "The imaginary modes weren't calculated again with more k-points, although too few can make one where the bands are steep.", "There are imaginary modes at 3 of the 5 wavevectors that were calculated. The lowest calculated mode is 279i cm⁻¹ at q = (0, 1/2, 1/2). It has 89% of its kinetic energy on O and 11% on Ni, and moves the atoms mostly along a. O moves furthest. So the crystal, as calculated, would distort at 0 K.", "The remaining notes are on the crystal's structure and ground state.", "The crystal comes out as a metal with its U, which suits insulators: a U favours moments, and an order of charges or orbitals that would open a gap can be missed."]}, "run_times": {"this_property": ["Our DFT code, r²SCAN+U single point, 65 runs (spin-polarised): from 27 s (14 atoms, 360 k-points) to 1.9 min (28 atoms, 180 k-points) on 16 vCPUs, summing to 83 min.", "phonopy, phonon spectrum and thermal properties from given force constants (14 atoms): 3 s on 4 vCPUs (AMD EPYC).", "phonopy, phonon density of states from given force constants (14 atoms): 2 s on 4 vCPUs (AMD EPYC).", "Together these used 22 vCPU-hours."]}}